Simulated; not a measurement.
{"formula": "Hf3AgN", "space_group": "Cmcm", "property": "orbital make-up of the electronic states", "method": {"name": "r²SCAN, with Löwdin's projections of the states", "program": "our DFT code", "known_error": "In our tests on 61 crystals, our DFT code and VASP agreed within 0.05 eV on a centre and 1 point on a share nine times in ten, but another choice of orbitals often changes a share by 10 to 60% of itself, and typically moves a centre by 0.1 eV, or by 0.3 for an early metal's d and 0.7 for a metal's p."}, "notes": ["Our DFT code projects the states on free atoms' orbitals, made orthogonal by Löwdin's method, and our own script averages over energy, so counts and shares are approximate.", "A shell's centre is the mean energy of the middle 80% of its filled states, over all its element's atoms, and its marks are the means around their 10% and 90% points. Its count includes its share of the bonds, so a formally empty shell has one too.", "What a shell has below the lowest energy that is counted, as in the 2s bands of N, O and F, is left out, so its count can be short.", "Energies are from the Fermi level, and states are counted down to −12 eV. A shell may have gaps between its marks, so its centre is a mean and needn't be a level. Weight in a distant band can pull a mark far out, and the centre too.", "Densities of states are of both spins, and are converged to about 5%, except beside narrow peaks and in dips. Those at the Fermi level are averaged over about 0.1 eV, so beside a steep edge they take in its tail.", "The rest of the states lies in shells that aren't named, such as most elements' outer s, or in no orbital, as between the atoms. Most metals' empty p shells aren't projected on, so their neighbours' counts and shares take in part of that weight.", "These states are calculated without spin–orbit coupling, which would split Hf 5d."], "structure": {"cell": {"a": 3.298, "b": 11.473, "c": 8.948}, "sites": [["Hf", "4c", 0, 0.0435, 0.25], ["Hf", "8f", 0, 0.3742, 0.0454], ["Ag", "4c", 0, 0.7489, 0.25], ["N", "4a", 0, 0, 0]], "relaxed_in": "r²SCAN", "starting_structure": "a calculated one from the Open Quantum Materials Database"}, "values": {"filled_shells": {"Hf 5d": {"electrons_per_atom": 2.9, "centre_eV": -2.32, "lower_mark_eV": -6.1, "upper_mark_eV": -0.4}, "Ag 4d": {"electrons_per_atom": 9.6, "centre_eV": -5.67, "lower_mark_eV": -6.2, "upper_mark_eV": -5.0}, "N 2p": {"electrons_per_atom": 4.1, "centre_eV": -5.4, "lower_mark_eV": -6.7, "upper_mark_eV": -3.5}}, "states_at_the_fermi_level_per_eV_per_atom": 0.6, "mean_states_per_eV_per_atom_in_ranges_from_the_fermi_level": {"−1.5 to 0 eV": 0.68, "−0.3 to 0 eV": 0.56, "0 to 0.3 eV": 0.51, "0 to 1.5 eV": 0.51}, "shares_at_the_fermi_level_percent": {"Hf 5d": 82, "Ag 4d": 4, "N 2p": 2, "the rest": 12}, "states_at_the_fermi_level_per_eV_per_atom_of_its_element": {"Hf 5d": 0.83, "Ag 4d": 0.12, "N 2p": 0.046}}, "ground_state": {"method": "r²SCAN", "program": "our DFT code", "energy_above_hull_meV_per_atom": 13, "magnetic_order": "none"}, "notes_on_the_results": {"notes": ["Within 1.5 eV of the Fermi level the density of states, per eV and atom and averaged over about 0.1 eV, is highest (0.92) at −0.85 eV. Within 1.5 eV of the Fermi level it is lowest (0.46) at +0.20 eV."]}, "run_times": {"this_property": ["Our DFT code, r²SCAN single point with density of states (10 atoms, 484 k-points, 3,528-point k-mesh for the density of states): 60 s on 16 vCPUs (AMD EPYC)."]}}